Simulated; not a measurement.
{"formula": "SrCuThSe4", "space_group": "P2_1/m", "property": "relaxed structure and formation energy", "method": {"name": "r²SCAN+rVV10", "program": "our DFT code"}, "notes": ["A learned potential took the relaxation's first steps, and DFT finished it. No distortion of lower symmetry was looked for, except any that an order of spins or orbitals brings, so the crystal may be unstable against one.", "The values with spin–orbit coupling rest on a further run, with no atom moved. All the others leave it out. In our tests on ThN and ThTe, the coupling raised the formation energy by 0.01 eV per atom in our DFT code, but by 0.06 and 0.03 in VASP.", "The hull is built from a list of measured and predicted phases of these elements, in the same method. Most of those were relaxed by a learned potential and then loosely by DFT, which in a few left the potential's cell as it was.", "In our tests the cohesive energies of 22 transition metals missed by 0.4 eV per atom on average, and a compound carries its elements' errors in proportion.", "In our tests the cohesive energies of Th to Cm missed by up to 1 eV per atom.", "The states at the Fermi level are averaged over about 0.1 eV.", "A label such as Se1 counts that element's sites, in the structure's order.", "Our list of phases has no other structure of this formula, so none was compared.", "Thorium has no stable isotope, so this crystal is radioactive."], "values": {"formation_energy_eV_per_atom": -1.611, "energy_above_hull_meV_per_atom": 13, "cohesive_energy_eV_per_atom": 4.93, "band_gap_eV": 0.0, "states_at_fermi_level_per_eV_per_atom": 0.08, "unenhanced_sommerfeld_coefficient_mJ_per_K2_per_mol_of_atoms": 0.18, "density_g_per_cm3": 6.71, "volume_Å3_per_atom": 24.73, "magnetic_order": "none", "formation_energy_with_spin_orbit_eV_per_atom": -1.608, "band_gap_with_spin_orbit_eV": 0.0, "states_at_fermi_level_with_spin_orbit_per_eV_per_atom": 0.08, "dimensions_of_bonding": 3, "is_polar": false, "nearest_neighbours_Å": {"Cu–Se": 2.36, "Th–Se": 2.89, "Sr–Se": 3.06}, "neighbours": {"Sr": "8 Se at 3.06 to 3.31 Å", "Cu": "4 Se (1 at 2.36, 1 at 2.37 and 2 at 2.39 Å) and 1 Th at 3.24 Å [CuSe₄, with angles of 81, 108, 116 and 120°]", "Th": "8 Se at 2.89 to 3.16 Å and 1 Cu at 3.24 Å", "Se1": "1 Cu at 2.37 Å, 3 Th (1 at 2.94 and 2 at 3.16 Å) and 1 Sr at 3.09 Å", "Se2": "1 Cu at 2.36 Å, 1 Th at 2.89 Å and 3 Sr (1 at 3.06 and 2 at 3.20 Å)", "Se3": "1 Cu at 2.39 Å, 1 Se at 2.86 Å, 2 Th at 3.05 and 3.09 Å and 2 Sr at 3.23 and 3.31 Å"}, "shortest_distances_of_other_pairs_Å": {"Sr–Cu": 3.71}, "lowest_mixture_of_other_formulas": [{"formula": "SrTh2Se5", "space_group": "P2_1/c", "share_of_atoms": 0.571, "formation_energy_eV_per_atom": -2.15, "structure_is_from": "the Materials Project"}, {"formula": "CuSe", "space_group": "P-3m1", "share_of_atoms": 0.286, "formation_energy_eV_per_atom": -0.189, "structure_is_from": "our own calculations"}, {"formula": "SrSe", "space_group": "Fm-3m", "share_of_atoms": 0.143, "formation_energy_eV_per_atom": -2.388, "structure_is_from": "the Materials Project"}], "energy_above_that_mixture_meV_per_atom": 13}, "structure": {"cell": {"a": 7.067, "b": 5.97, "c": 8.602, "beta": 107.46}, "sites": [["Sr", "2e", 0.2383, 0.25, 0.4377], ["Cu", "2e", 0.752, 0.25, 0.8158], ["Th", "2e", 0.233, 0.25, 0.9354], ["Se", "2e", 0.9224, 0.25, 0.099], ["Se", "2e", 0.9304, 0.25, 0.6233], ["Se", "4f", 0.4843, 0.5108, 0.7654]], "relaxed_in": "r²SCAN+rVV10", "before_relaxation": {"source": "a calculated one from the Alexandria database", "space_group": "P2_1/m", "cell": {"a": 7.158, "b": 5.986, "c": 8.728, "beta": 107.31}, "sites": [["Sr", "2e", 0.2359, 0.25, 0.4379], ["Cu", "2e", 0.7554, 0.25, 0.8183], ["Th", "2e", 0.2322, 0.25, 0.937], ["Se", "2e", 0.9241, 0.25, 0.0997], ["Se", "2e", 0.9344, 0.25, 0.6268], ["Se", "4f", 0.4845, 0.5099, 0.7684]]}}, "notes_on_the_results": {"notes": ["Through its 8 Se, Sr shares faces with 2 Th, edges with 4 Sr, 3 Cu and 2 Th, and corners with 2 Sr, 2 Cu and 4 Th. Through its 4 Se, Cu shares edges with 3 Sr and 4 Th, and corners with 2 Sr. Through its 8 Se, Th shares faces with 2 Sr, edges with 2 Sr, 4 Cu and 4 Th, and corners with 4 Sr and 2 Th.", "The formation energy is relative to fcc Sr (ferromagnetic in r²SCAN+rVV10, unlike the real metal; the moments lower that metal by about 8 meV per Sr atom), fcc Cu, fcc Th and trigonal Se.", "No lower state came from starting with parallel spins. The first, coarse run had moments, which died in the relaxation."], "on_the_method": {"known_error": "On compounds with a large volume per atom in our tests, it missed measured formation enthalpies by 0.06 eV per atom and volumes by 1.7% on average. Its competing phases and elements may have used any of our builds. Put on one zero, their energies agreed within 0.13 meV per atom in nine of ten, but about one magnetic run in fifty ended in another state."}}, "run_times": {"relaxation_and_ground_state": ["The learned potential PET-MAD, first guess at the structure, which DFT may not use (14 atoms): 16 s on 4 vCPUs (AMD EPYC).", "Our DFT code, r²SCAN+rVV10 single point (14 atoms, 24 k-points, spin-polarised): 35 s on 4 vCPUs (Intel Xeon).", "Our DFT code, r²SCAN+rVV10 single point, 4 runs (14 atoms): from 11 s (100 k-points, light settings) to 24 s (252 k-points) on 16 vCPUs (Intel Xeon), summing to 63 s.", "Our DFT code, r²SCAN+rVV10 relaxation, 3 runs (14 atoms): from 32 s (252 k-points, 5 steps) to 56 s (120 k-points, spin-polarised, 6 steps) on 16 vCPUs (Intel Xeon), summing to 2.4 min.", "Our DFT code, r²SCAN+rVV10 single point with band energies (14 atoms, 150 k-points, bands at 200 k-points): 42 s on 16 vCPUs (Intel Xeon).", "Our DFT code, r²SCAN+rVV10 single point with density of states (14 atoms, 60 k-points, 480-point k-mesh for the density of states): 22 s on 16 vCPUs (Intel Xeon).", "Our DFT code, r²SCAN+rVV10+SOC single point with density of states (14 atoms, 60 k-points, 480-point k-mesh for the density of states): 2.2 min on 16 vCPUs (Intel Xeon).", "Together these used 1.9 vCPU-hours."]}}